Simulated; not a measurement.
{"formula": "Nd2Zn5Sn", "space_group": "Cmcm", "property": "surface energy and work function", "of": {"face": "(0 0 1)", "terminations": ["Zn, with Zn at 0.85 Å and Nd at 0.98 Å beneath it as cut", "NdZnSn, with Zn at 1.27 Å beneath it as cut"]}, "method": {"name": "r²SCAN on a slab", "program": "our DFT code", "known_error": "In our r²SCAN tests, work functions were 0.2 eV too low on average and up to 0.7 (37 faces of 16 crystals), and five elements' mean surface energies within 21% of measurement; compounds' are untested."}, "notes": ["The surface stress is rough: in our test on one face of a metal, it went from 0.8 to 1.9 N/m with the mesh and the thickness.", "The cut breaks 21.9 Nd–Zn (3.12 to 3.61 Å), 11.0 Zn–Zn (2.54 to 2.87 Å), 5.5 Nd–Sn (3.29 Å) and 2.7 Zn–Sn (2.70 Å) bonds per nm², for the two new faces together.", "The slab's two sides differ, so its energy and stress are their means, and any pair of numbers is in the order of the terminations.", "The slab is bare and stoichiometric. A learned potential (PET-OMat) chose its cut and starting positions, from which r²SCAN relaxed it, with its middle held. A reconstruction may have been missed, and no other thickness was tried.", "The values leave out spin–orbit coupling.", "The remaining notes are on the crystal's structure and ground state.", "Nd is calculated as trivalent, with its 4f electrons held in the core, so their moment and levels are left out. Its PAW file is pslibrary's, regenerated with an added f projector that was set by agreement with VASP.", "The ground state's values with spin–orbit coupling are our DFT code's without it, plus the changes that VASP finds in r²SCAN, since our DFT code can't add it with our PAW files that hold 4f electrons in the core."], "caution": "Some of these results are doubtful; see the notes after them.", "values": {"mean_surface_energy_J_per_m2": 1.24, "work_function_eV": [4.26, 3.66], "mean_tensile_surface_stress_averaged_over_directions_N_per_m": 0.9, "outer_atoms_move_out_from_slab_middle_A": [{"Zn": -0.3}, {"Nd": -0.08, "Zn": -0.36, "Sn": 0.12}]}, "structure": {"cell": {"a": 4.43, "b": 16.484, "c": 9.015}, "sites": [["Nd", "4a", 0, 0, 0], ["Nd", "4c", 0, 0.2053, 0.25], ["Zn", "4c", 0, 0.3943, 0.25], ["Zn", "8f", 0, 0.1855, 0.6092], ["Zn", "8f", 0, 0.3433, 0.5154], ["Sn", "4c", 0, 0.5549, 0.25]], "relaxed_in": "r²SCAN", "starting_structure": "a measured one from the Crystallography Open Database", "slab": {"atoms": 32, "thickness_A": 18.0, "surface_cell": {"a": 4.43, "b": 8.53, "gamma": 75.0}}}, "ground_state": {"method": "r²SCAN", "program": "our DFT code", "energy_above_hull_meV_per_atom": 0, "magnetic_order_without_4f_moments": "none"}, "notes_on_the_results": {"notes": ["Relaxing forms new Zn–Zn bonds of 2.72 Å in place of severed ones.", "It moves Zn atoms by up to 1.5 Å, so the values are of a face that has rearranged, and may no longer end as it was cut.", "Another cut of this face gives 1.21 J/m²."]}, "run_times": {"this_property": ["The learned potential PET-OMat, first guess at the structure, which DFT may not use (16 atoms): 9 s on 4 vCPUs (Intel Xeon).", "The learned potential PET-OMat, screening and relaxations of candidate slabs, 3 runs (at most 112 atoms): from 38 s (1 face) to 6.1 min (14 faces) on 16 vCPUs (Intel Xeon), summing to 8.6 min.", "Our DFT code, r²SCAN relaxation in a fixed cell, 5 runs (cell with vacuum): from 36 s (32 atoms, 36 k-points, 5 steps) to 5.7 min (32 atoms, 45 k-points, 9 steps) on 16 vCPUs, summing to 13 min.", "Our DFT code, r²SCAN single point, 10 runs: from 28 s (16 atoms, 624 k-points) to 3.5 min (64 atoms, 52 k-points, cell with vacuum) on 16 vCPUs, summing to 14 min.", "Together these used 9.5 vCPU-hours.", "These runs were for 5 cuts of its faces together."]}}